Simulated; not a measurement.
{"formula": "Rh2ZnAl", "space_group": "P4/mmm", "property": "Bader charges", "method": {"name": "r²SCAN, with Bader's analysis of the density", "program": "our DFT code", "known_error": "In our tests on over 100 crystals, our DFT code's and VASP's mean charges of an element differed by 0.01 e in the median, and by about 0.3 e at most, in perchlorates, where our DFT code's match a calculation with all the electrons."}, "notes": ["A Bader charge is not an oxidation state: in a salt it's usually smaller, and in an alloy it also counts how the atoms share the space.", "Our own script averages the atoms' charges, and gives any maximum of the density on a bond between two like atoms of a non-metal or metalloid to those atoms.", "Electrons between the atoms, as in an electride, count as an atom's unless the density has a maximum there."], "structure": {"cell": {"a": 2.973, "c": 5.977}, "sites": [["Rh", "2g", 0, 0, 0.2553], ["Zn", "1c", 0.5, 0.5, 0], ["Al", "1d", 0.5, 0.5, 0.5]], "relaxed_in": "r²SCAN", "starting_structure": "a calculated one from the Open Quantum Materials Database"}, "values": {"mean_charges_e": {"Rh": -1.28, "Zn": 0.45, "Al": 2.1}, "mean_basin_volumes_Å3": {"Rh": 18.7, "Zn": 10.5, "Al": 4.9}}, "ground_state": {"method": "r²SCAN", "program": "our DFT code", "energy_above_hull_meV_per_atom": 0, "magnetic_order": "none"}, "run_times": {"this_property": ["Our DFT code, r²SCAN single point with Bader charges (4 atoms, 3,872 k-points): 17 s on 4 vCPUs (AMD EPYC)."]}}